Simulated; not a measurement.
{"formula": "RbMgInAs2", "space_group": "C2/m", "property": "orbital make-up of the electronic states", "method": {"name": "r²SCAN+rVV10, with Löwdin's projections of the states", "program": "our DFT code", "known_error": "In our tests on 61 crystals, our DFT code and VASP agreed within 0.05 eV on a centre and 1 point on a share nine times in ten, but another choice of orbitals often changes a share by 10 to 60% of itself, and typically moves a centre by 0.1 eV, or by 0.3 for an early metal's d and 0.7 for a metal's p."}, "notes": ["Our DFT code projects the states on free atoms' orbitals, made orthogonal by Löwdin's method, and our own script averages over energy, so counts and shares are approximate.", "A shell's centre is the mean energy of the middle 80% of its filled states, over all its element's atoms, and its marks are the means around their 10% and 90% points. Its count includes its share of the bonds, so a formally empty shell has one too.", "Energies are from the valence-band top, and states are counted down to −17 eV. A shell may have gaps between its marks, so its centre is a mean and needn't be a level. Weight in a distant band can pull a mark far out, and the centre too.", "The shares of the highest filled and the lowest empty state are means over any states that are degenerate with them. Those within 0.3 eV can differ, since a flatter band nearby can outweigh that state.", "The rest of the states lies in shells that aren't named, such as most elements' outer s, or in no orbital, as between the atoms. Most metals' empty p shells aren't projected on, so their neighbours' counts and shares take in part of that weight.", "These states are calculated without spin–orbit coupling, which would split In 5p and Rb 4p."], "caution": "The crystal's structure or ground state is in some doubt; see the notes after the results.", "structure": {"cell": {"a": 13.965, "b": 4.396, "c": 10.025, "beta": 98.25}, "sites": [["Rb", "4i", 0.1508, 0, 0.1585], ["Mg", "4i", 0.1815, 0, 0.5687], ["In", "4i", 0.4478, 0, 0.3155], ["As", "4i", 0.1249, 0, 0.8111], ["As", "4i", 0.3709, 0, 0.5645]], "relaxed_in": "r²SCAN+rVV10", "starting_structure": "a calculated one from the Alexandria database"}, "values": {"filled_shells": {"Rb 4p": {"electrons_per_atom": 6.0, "centre_eV": -11.5, "lower_mark_eV": -11.6, "upper_mark_eV": -11.3}, "In 5s": {"electrons_per_atom": 1.1, "centre_eV": -5.71, "lower_mark_eV": -10.6, "upper_mark_eV": -3.4}, "In 5p": {"electrons_per_atom": 1.8, "centre_eV": null, "lower_mark_eV": null, "upper_mark_eV": -1.1}, "As 4s": {"electrons_per_atom": 1.7, "centre_eV": -9.89, "lower_mark_eV": -11.1, "upper_mark_eV": -6.2}, "As 4p": {"electrons_per_atom": 4.3, "centre_eV": -1.69, "lower_mark_eV": -4.3, "upper_mark_eV": -0.4}}, "shares_within_0.3_eV_of_the_valence_band_top_percent": {"As 4p": 95, "In 5p": 2, "the rest": 4}, "shares_within_0.3_eV_of_the_conduction_band_bottom_percent": {"As 4p": 25, "In 5s": 19, "As 4s": 18, "In 5p": 8, "the rest": 30}, "shares_of_the_highest_filled_state_percent": {"As 4p": 96, "In 5p": 1, "the rest": 3}, "shares_of_the_lowest_empty_state_percent": {"As 4s": 22, "As 4p": 19, "In 5s": 18, "In 5p": 6, "the rest": 36}}, "ground_state": {"method": "r²SCAN+rVV10", "program": "our DFT code", "energy_above_hull_meV_per_atom": 12, "magnetic_order": "none"}, "notes_on_the_results": {"notes": ["Part of In 5p lies far down, among the s bands, which pull its lower mark down to −10.2 eV, and can pull its centre too, which comes out at −4.10 eV, so neither is given as a value.", "The highest energy at which Rb 4p holds most of the states is −11.38 eV, and the next band begins 0.20 eV above that.", "The remaining notes are on the crystal's structure and ground state.", "At its size, the gap in r²SCAN+rVV10 is typically 20 to 40% too narrow, by our tests, and can be under half the real one."]}, "run_times": {"this_property": ["Our DFT code, r²SCAN+rVV10 single point with density of states (10 atoms, 147 k-points, 1,014-point k-mesh for the density of states): 71 s on 16 vCPUs (Intel Xeon)."]}}